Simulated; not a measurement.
{"formula": "InSe", "space_group": "R3m", "property": "relaxed structure and ground state", "method": {"name": "PBE", "program": "dft", "in_general": "The crystal is relaxed with density functional theory in a plane-wave PAW code, using PBE, a GGA functional, with spin. DFT starts from a learned potential's guess (PET-MAD or PET-OMat) where that lies near the starting structure, and from the starting structure too where the guess goes far. A few collinear magnetic orders are tried wherever a moment survives, and the relaxation keeps the starting symmetry unless such an order lowers it. All this is at 0 K, for perfectly ordered crystals, without zero-point energy, spin–orbit coupling, a Hubbard U or long-range dispersion forces."}, "structure": {"cell": {"a": 4.087, "c": 27.873}, "sites": [["In", "3a", 0, 0, 0], ["In", "3a", 0, 0, 0.1014], ["Se", "3a", 0, 0, 0.2877], ["Se", "3a", 0, 0, 0.4804]], "relaxed_in": "PBE", "starting_structure": "a calculated one from the Materials Project", "before_relaxation": {"space_group": "R3m", "cell": {"a": 4.047, "c": 25.826}, "sites": [["In", "3a", 0, 0, 0], ["In", "3a", 0, 0, 0.1085], ["Se", "3a", 0, 0, 0.2845], ["Se", "3a", 0, 0, 0.4906]]}}, "values": {"volume_Å3_per_atom": 33.61, "density_g_per_cm3": 4.79, "formation_energy_eV_per_atom": -0.525, "band_gap_eV": 0.76, "least_direct_gap_eV": 0.76, "magnetic_order": "none"}, "notes_on_the_results": {"notes": ["Relaxed InSe: space group R3m, 4 atoms in the primitive cell, 33.61 Å³ per atom, 4.79 g/cm³", "Neighbours: In1 has 3 Se at 2.68 Å and 1 In at 2.83 Å [InSe₃, with angles of 99°]. In2 has 3 Se at 2.68 Å and 1 In at 2.83 Å [InSe₃, with angles of 99°]. Se1 has 3 In at 2.68 Å. Se2 has 3 In at 2.68 Å.", "The strongest bonds, judged by their lengths, form layers, and the shortest contact between those is Se–Se at 4.57 Å.", "Formation energy: −0.525 eV per atom, from tetragonal In (space group I4/mmm) and trigonal Se (space group P3_121).", "Magnetism: no moments survive from a start with parallel spins.", "Band gap (PBE): 0.76 eV, direct, at the zone-boundary point k = (0, 0, 1.5). Here k is in the reciprocal axes of the conventional cell."]}, "run_times": {"this_calculation": ["PBE single point (4 atoms, 100 k-points, spin-polarised): 11 s on 4 vCPUs (Intel Xeon).", "PBE relaxation, 3 runs (4 atoms): from 10 s (100 k-points, 2 steps) to 22 s (100 k-points, 10 steps) on 4 vCPUs (Intel Xeon), summing to 49 s.", "PBE single point with band energies, 2 runs (4 atoms, 200 k-points): 10 s (bands at 4 k-points) and 17 s (bands at 104 k-points) on 4 vCPUs (Intel Xeon).", "Together these used 5.8 vCPU-minutes."]}}